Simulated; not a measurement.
{"formula": "ZnScRhO4", "space_group": "Imma", "property": "relaxed structure and formation energy", "method": {"name": "r²SCAN", "program": "dft", "known_error": "On oxides and halides in our tests, it missed measured formation enthalpies by 0.07 eV per atom and volumes by 1% on average. Its competing phases and elements may have used any of our builds. Put on one zero, their energies agreed within 0.13 meV per atom in nine of ten, but about one magnetic run in fifty ended in another state."}, "notes": ["A learned potential took the relaxation's first steps, and DFT finished it. No distortion of lower symmetry was looked for, except any that an order of spins or orbitals brings, so the crystal may be unstable against one.", "The hull is built from a list of measured and predicted phases of these elements, in the same method. Most of those were relaxed by a learned potential and then loosely by DFT, which in a few left the potential's cell as it was.", "In our tests the cohesive energies of 22 transition metals missed by 0.4 eV per atom on average, and a compound carries its elements' errors in proportion.", "A label such as O1 counts that element's sites, in the structure's order.", "Our list of phases has no other structure of this formula, so none was compared.", "The gap of an oxide of Zn, Cd, In or tetravalent Sn in r²SCAN is often half the real one."], "values": {"formation_energy_eV_per_atom": -2.178, "energy_above_hull_meV_per_atom": 5, "cohesive_energy_eV_per_atom": 5.36, "band_gap_eV": 1.16, "gap_is_direct": true, "least_direct_gap_eV": 1.16, "density_g_per_cm3": 5.81, "volume_Å3_per_atom": 11.33, "magnetic_order": "none", "dimensions_of_bonding": 3, "is_polar": false, "nearest_neighbours_Å": {"Zn–O": 1.94, "Rh–O": 2.07, "Sc–O": 2.09}, "neighbours": {"Zn": "4 O (2 at 1.94 and 2 at 2.02 Å) [ZnO₄ tetrahedron, angles 107 to 117°]", "Sc": "6 O (4 at 2.09 and 2 at 2.12 Å) [ScO₆ octahedron, angles 85 to 95°]", "Rh": "6 O at 2.07 Å [RhO₆ octahedron, angles 85 to 95°]", "O1": "1 Zn at 2.02 Å, 2 Rh at 2.07 Å and 1 Sc at 2.12 Å", "O2": "1 Zn at 1.94 Å, 1 Rh at 2.07 Å and 2 Sc at 2.09 Å"}, "shortest_distances_of_other_pairs_Å": {"Sc–Rh": 3.02, "Rh–Rh": 3.06, "Sc–Sc": 3.08, "Zn–Rh": 3.44, "Zn–Sc": 3.57, "Zn–Zn": 3.65}, "lowest_mixture_of_other_formulas": [{"formula": "ZnRh2O4", "space_group": "Fd-3m", "share_of_atoms": 0.5, "formation_energy_eV_per_atom": -1.145, "structure_is_from": "the Materials Project"}, {"formula": "Sc2O3", "space_group": "Ia-3", "share_of_atoms": 0.357, "formation_energy_eV_per_atom": -3.857, "structure_is_from": "the Materials Project"}, {"formula": "ZnO", "space_group": "P6_3mc", "share_of_atoms": 0.143, "formation_energy_eV_per_atom": -1.636, "structure_is_from": "the Materials Project"}], "energy_above_that_mixture_meV_per_atom": 5}, "structure": {"cell": {"a": 6.128, "b": 6.156, "c": 8.406}, "sites": [["Zn", "4e", 0, 0.25, 0.6168], ["Sc", "4a", 0, 0, 0], ["Rh", "4c", 0.25, 0.25, 0.25], ["O", "8h", 0, 0.0238, 0.2514], ["O", "8i", 0.2301, 0.25, 0.0042]], "relaxed_in": "r²SCAN", "before_relaxation": {"source": "a calculated one from the Alexandria database", "space_group": "Imma", "cell": {"a": 6.215, "b": 6.218, "c": 8.521}, "sites": [["Zn", "4e", 0, 0.25, 0.6153], ["Sc", "4a", 0, 0, 0], ["Rh", "4c", 0.25, 0.25, 0.25], ["O", "8h", 0, 0.0237, 0.2504], ["O", "8i", 0.2288, 0.25, 0.0041]]}}, "notes_on_the_results": {"notes": ["Through its 4 O, Zn shares corners with 6 Sc and 6 Rh. Through its 6 O, Sc shares edges with 2 Sc and 4 Rh, and corners with 6 Zn. Through its 6 O, Rh shares edges with 4 Sc and 2 Rh, and corners with 6 Zn.", "The formation energy is relative to hcp Zn, hcp Sc (ferromagnetic in r²SCAN, unlike the real metal; the moments lower that metal by about 40 meV per Sc atom), fcc Rh and O₂ molecules.", "No moments survive from a start with parallel spins.", "The band gap is direct, at the zone-boundary point k = (0, 0, 1). Here k is in the reciprocal axes of the conventional cell."]}, "run_times": {"relaxation_and_ground_state": ["The learned potential PET-MAD, first guess at the structure, which DFT may not use (14 atoms): 10 s on 4 vCPUs (AMD EPYC).", "r²SCAN single point, 2 runs (14 atoms): 16 s (6×6×6 k-mesh) and 18 s (4×4×4 k-mesh, spin-polarised) on 4 vCPUs (AMD EPYC).", "r²SCAN relaxation (14 atoms, 4×4×4 k-mesh, 5 steps): 16 s on 4 vCPUs (AMD EPYC).", "r²SCAN single point with band energies, 3 runs (14 atoms, 4×4×4 k-mesh): from 13 s (bands at 20 k-points) to 20 s (bands at 92 k-points) on 4 vCPUs (AMD EPYC), summing to 46 s.", "Together these used 7.1 vCPU-minutes."]}}